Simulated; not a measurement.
{"formula": "C6H10Ba2O12S2", "space_group": "P2_1/m", "property": "band gap", "method": {"name": "HSE06, without phonons or spin–orbit coupling, but for the values that name the coupling", "program": "dft", "known_error": "In our tests on crystals other than halides to which it gave 4 to 6 eV, HSE06 missed 14 measured band gaps by 0.4 eV on average, nearly always too narrow, and 28 edges of absorption by as much, either way."}, "notes": ["Coordinates of k are in the reciprocal axes of the conventional cell."], "caution": "The crystal's structure or ground state is in some doubt; see the notes after the results.", "structure": {"cell": {"a": 5.591, "b": 16.729, "c": 7.71, "beta": 93.78}, "sites": [["Ba", "4f", 0.1677, 0.0304, 0.2837], ["H", "2e", 0.4884, 0.25, 0.8556], ["H", "2e", 0.7731, 0.25, 0.4448], ["H", "4f", 0.1698, 0.6414, 0.9647], ["H", "4f", 0.2585, 0.6647, 0.789], ["H", "4f", 0.3486, 0.627, 0.5561], ["H", "4f", 0.4246, 0.1804, 0.4517], ["C", "2e", 0.3291, 0.25, 0.7675], ["C", "2e", 0.9245, 0.25, 0.5389], ["C", "4f", 0.0161, 0.176, 0.5965], ["C", "4f", 0.2277, 0.1776, 0.7118], ["O", "4f", 0.1136, 0.6515, 0.8454], ["O", "4f", 0.0843, 0.6087, 0.4563], ["O", "4f", 0.1702, 0.0607, 0.9249], ["O", "4f", 0.3404, 0.0278, 0.6551], ["O", "4f", 0.4192, 0.6007, 0.1258], ["O", "4f", 0.4964, 0.6453, 0.6261], ["S", "4f", 0.3388, 0.0871, 0.7975]], "relaxed_in": "r²SCAN+rVV10", "starting_structure": "a measured one from the Crystallography Open Database"}, "values": {"band_gap_eV": 4.77, "gap_type": "indirect", "valence_top_at": "zone-boundary point k = (0, 0, 0.5)", "conduction_bottom_at": "zone-boundary point k = (0.5, 0, −0.5)", "least_direct_gap_eV": 4.81, "least_direct_gap_at": "zone-boundary point k = (0.5, 0, −0.5)", "band_gap_with_spin_orbit_eV": 4.77}, "ground_state": {"method": "r²SCAN+rVV10", "program": "dft", "energy_above_hull_meV_per_atom": 148, "band_gap_eV": 3.93, "magnetic_order": "none"}, "notes_on_the_results": {"notes": ["Spin–orbit coupling doesn't change the gap in r²SCAN on this structure, and so is taken not to change HSE06's.", "The remaining notes are on the crystal's structure and ground state.", "The crystal's relaxation moved far from the starting structure."]}, "run_times": {"this_property": ["HSE06 single point with band energies (64 atoms, 8 k-points, bands at 4 k-points): 26 s on 32 vCPUs (AMD EPYC).", "r²SCAN single point, 2 runs (64 atoms): 12 s (12 k-points) and 30 s (56 k-points) on 16 vCPUs (AMD EPYC).", "r²SCAN single point with band energies, 3 runs (64 atoms, 12 k-points): from 15 s (bands at 10 k-points) to 32 s (bands at 45 k-points) on 16 vCPUs (AMD EPYC), summing to 73 s.", "r²SCAN+SOC single point with band energies (64 atoms, 12 k-points, with a search for the band edges over many further k-points): 47 s on 16 vCPUs (AMD EPYC).", "Together these used 57 vCPU-minutes.", "Of these, the runs added for a study of the band edges with spin–orbit coupling (methods run: r²SCAN, r²SCAN+SOC) used 43 vCPU-minutes.", "A calculation may also rest on runs that weren't added for it."]}}